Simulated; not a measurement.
{"formula": "YScAg2Sn2", "space_group": "P3m1", "property": "Bader charges", "method": {"name": "r²SCAN, with Bader's analysis of the density", "program": "our DFT code", "known_error": "In our tests on over 100 crystals, our DFT code's and VASP's mean charges of an element differed by 0.01 e in the median, and by about 0.3 e at most, in perchlorates, where our DFT code's match a calculation with all the electrons."}, "notes": ["A Bader charge is not an oxidation state: in a salt it's usually smaller, and in an alloy it also counts how the atoms share the space.", "Our own script averages the atoms' charges, and gives any maximum of the density on a bond between two like atoms of a non-metal or metalloid to those atoms.", "Electrons between the atoms, as in an electride, count as an atom's unless the density has a maximum there.", "The values leave out spin–orbit coupling."], "structure": {"cell": {"a": 4.644, "c": 7.275}, "sites": [["Y", "1a", 0, 0, 0], ["Sc", "1a", 0, 0, 0.4987], ["Ag", "1b", "1/3", "2/3", 0.3241], ["Ag", "1c", "2/3", "1/3", 0.8088], ["Sn", "1b", "1/3", "2/3", 0.7123], ["Sn", "1c", "2/3", "1/3", 0.2271]], "relaxed_in": "r²SCAN", "starting_structure": "a calculated one from the Open Quantum Materials Database"}, "values": {"mean_charges_e": {"Y": 1.65, "Sc": 1.54, "Ag": -0.82, "Sn": -0.77}, "mean_basin_volumes_Å3": {"Y": 16.7, "Sc": 13.1, "Ag": 23.8, "Sn": 29.2}}, "ground_state": {"method": "r²SCAN", "program": "our DFT code", "energy_above_hull_meV_per_atom": 4, "magnetic_order": "none"}, "run_times": {"this_property": ["Our DFT code, r²SCAN single point with Bader charges (6 atoms, 756 k-points): 23 s on 4 vCPUs (AMD EPYC)."]}}